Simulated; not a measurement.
{"formula": "CaYCuAg", "space_group": "F-43m", "property": "orbital make-up of the electronic states", "method": {"name": "r²SCAN, with Löwdin's projections of the states", "program": "our DFT code", "known_error": "In our tests on 61 crystals, our DFT code and VASP agreed within 0.05 eV on a centre and 1 point on a share nine times in ten, but another choice of orbitals often changes a share by 10 to 60% of itself, and typically moves a centre by 0.1 eV, or by 0.3 for an early metal's d and 0.7 for a metal's p."}, "notes": ["Our DFT code projects the states on free atoms' orbitals, made orthogonal by Löwdin's method, and our own script averages over energy, so counts and shares are approximate.", "A shell's centre is the mean energy of the middle 80% of its filled states, over all its element's atoms, and its marks are the means around their 10% and 90% points. Its count includes its share of the bonds, so a formally empty shell has one too.", "Energies are from the Fermi level, and states are counted down to −12 eV, or −17 for Y 4d. A shell may have gaps between its marks, so its centre is a mean and needn't be a level. Weight in a distant band can pull a mark far out, and the centre too.", "Densities of states are of both spins, and are converged to about 5%, except beside narrow peaks and in dips. Those at the Fermi level are averaged over about 0.1 eV, so beside a steep edge they take in its tail.", "The rest of the states lies in shells that aren't named, such as most elements' outer s, or in no orbital, as between the atoms. Most metals' empty p shells aren't projected on, so their neighbours' counts and shares take in part of that weight.", "The empty d shell of Ca is projected on for the shares, and not for the counts.", "The d shells of Ca and Y are wide enough to take in part of the neighbours' states, so their weight in the filled states and at the Fermi level can be too high."], "values": {"filled_shells": {"Y 4d": {"electrons_per_atom": 2.4, "centre_eV": -1.62, "lower_mark_eV": -4.4, "upper_mark_eV": -0.2}, "Cu 3d": {"electrons_per_atom": 9.8, "centre_eV": -2.84, "lower_mark_eV": -3.1, "upper_mark_eV": -2.6}, "Ag 4d": {"electrons_per_atom": 9.8, "centre_eV": -5.25, "lower_mark_eV": -5.4, "upper_mark_eV": -5.0}}, "states_at_the_fermi_level_per_eV_per_atom": 0.76, "mean_states_per_eV_per_atom_in_ranges_from_the_fermi_level": {"−1.5 to 0 eV": 0.47, "−0.3 to 0 eV": 0.72, "0 to 0.3 eV": 0.65, "0 to 1.5 eV": 0.72}, "shares_at_the_fermi_level_percent": {"Y 4d": 40, "Ca 3d": 18, "Cu 3d": 3, "Ag 4d": 2, "the rest": 36}, "states_at_the_fermi_level_per_eV_per_atom_of_its_element": {"Ca 3d": 0.55, "Y 4d": 1.21, "Cu 3d": 0.11, "Ag 4d": 0.062}}, "structure": {"cell": {"a": 7.13}, "sites": [["Ca", "4a", 0, 0, 0], ["Y", "4b", 0.5, 0.5, 0.5], ["Cu", "4c", 0.25, 0.25, 0.25], ["Ag", "4d", 0.75, 0.75, 0.75]], "relaxed_in": "r²SCAN", "starting_structure": "a calculated one from the Alexandria database"}, "ground_state": {"method": "r²SCAN", "program": "our DFT code", "energy_above_hull_meV_per_atom": 100, "magnetic_order": "none"}, "notes_on_the_results": {"notes": ["Within 1.5 eV of the Fermi level the density of states, per eV and atom and averaged over about 0.1 eV, is highest (1.57) at +1.45 eV. Within 1.5 eV of the Fermi level it is lowest (0.20) at −1.30 eV."]}, "run_times": {"this_property": ["Our DFT code, r²SCAN single point with density of states, 2 runs (4 atoms, 9×9×9 k-mesh, 16×16×16 k-mesh for the density of states): 26 to 37 s each on 4 vCPUs (Intel Xeon).", "Of these, the runs added for the analysis of the shells (methods run: r²SCAN) used 1.7 vCPU-minutes.", "Of these, the runs added for the analysis of the Fermi level (methods run: r²SCAN) used 2.5 vCPU-minutes.", "A calculation may also rest on runs that weren't added for it."]}}